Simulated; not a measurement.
{"formula": "KBa2Al2F11", "space_group": "I4/mmm", "property": "spin–orbit splittings at the band edges", "method": {"name": "r²SCAN with spin–orbit coupling", "program": "dft", "known_error": "In our tests on 11 semiconductors with no atom heavier than tellurium, r²SCAN's split-off energies were typically 5% under the measured ones (in Carrier and Wei, arXiv:cond-mat/0403409), while its gaps are usually too narrow, and its spin splittings have had only one test against measurement (Sakano et al., arXiv:1205.3005)."}, "notes": ["The bands, and so the gap, were made self-consistent with spin–orbit coupling, with no atom moved.", "The crystal has an inversion, which with time reversal keeps every level twofold, so no band's spins are split.", "Coordinates of k are in the reciprocal axes of the conventional cell.", "The remaining notes are on the crystal's structure and ground state.", "The gap of a halide in r²SCAN is typically 25 to 35% too narrow, by our tests."], "structure": {"cell": {"a": 5.802, "c": 14.756}, "sites": [["K", "2a", 0, 0, 0], ["Ba", "4d", 0, 0.5, 0.25], ["Al", "4e", 0, 0, 0.38], ["F", "2b", 0, 0, 0.5], ["F", "4e", 0, 0, 0.255], ["F", "16m", 0.2199, 0.2199, 0.3738]], "relaxed_in": "r²SCAN", "starting_structure": "a calculated one, made by putting other elements into a structure from the Materials Project or the Crystallography Open Database and relaxing it with the learned potential PET-OMat"}, "values": {"r²SCAN_gap_without_the_coupling_eV": 8.26, "r²SCAN_gap_with_the_coupling_eV": 8.26, "valence_top_at": "zone-boundary point k = (0, 0, 1)", "conduction_bottom_at": "Γ", "valence_spin_splitting_meV": 0, "valence_spin_splitting_coefficient_α_eV_Å": 0, "conduction_spin_splitting_meV": 0, "conduction_spin_splitting_coefficient_α_eV_Å": 0}, "ground_state": {"method": "r²SCAN", "program": "dft", "energy_above_hull_meV_per_atom": 16, "magnetic_order": "none"}, "notes_on_the_results": {"notes": ["Without the coupling, neither edge is a threefold level that lies clear of the other bands, so no split-off energy is given."]}, "run_times": {"this_property": ["r²SCAN+SOC single point with band energies (16 atoms, 32 k-points, with a search for the band edges over many further k-points): 14 s on 16 vCPUs (AMD EPYC)."]}}